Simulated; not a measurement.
{"formula": "Sc4RuPd3", "space_group": "P4/mmm", "property": "Mössbauer parameters", "of": {"nucleus": "99Ru"}, "method": {"name": "r²SCAN", "program": "dft", "known_error": "In our tests its isomer shifts missed 11 measured ones by 0.06 mm/s on average, of a range of 1.9."}, "notes": ["The parameters are for atoms at rest. Velocities are for the γ ray of 89.4 keV. The coupling is eQVzz, for the excited level's tabulated quadrupole moment Q of +231 mb (Stone, IAEA, INDC(NDS)-0833, 2021).", "The isomer shift is against Ru metal, from the density at the nucleus by a straight line that is fitted to the measured shifts of 11 sites. Four of those are complex ions, which we calculated in salts of our own choice. We haven't compared this nucleus's calculated couplings with measured ones."], "values": {"sites": {"Ru": {"isomer_shift_mm_per_s": -0.06, "quadrupole_coupling_mm_per_s": 0.45, "Vzz_1e21_V_per_m2": 5.83, "asymmetry": 0, "Vzz_axis": "along c"}}}, "structure": {"cell": {"a": 3.256, "c": 13.159}, "sites": [["Sc", "2g", 0, 0, 0.1164], ["Sc", "2g", 0, 0, 0.3732], ["Ru", "1c", 0.5, 0.5, 0], ["Pd", "1d", 0.5, 0.5, 0.5], ["Pd", "2h", 0.5, 0.5, 0.2484]], "relaxed_in": "r²SCAN", "starting_structure": "a calculated one from the Alexandria database"}, "ground_state": {"method": "r²SCAN", "program": "dft", "energy_above_hull_meV_per_atom": 6, "magnetic_order": "none"}, "notes_on_the_results": {"notes": ["By Löwdin's projections, Ru's d orbitals hold 7.59 electrons, and dxy + dx²−y² − (dxz + dyz)/2 − dz² is −0.09, with z along the axis of Vzz. These counts move charge from anions to cations, so they compare only between sites with like neighbours, and to about 0.03 electron. A positive imbalance makes Vzz more positive, but uneven p orbitals, which aren't counted, often outweigh it."]}, "run_times": {"this_property": ["r²SCAN single point with electric field gradients (8 atoms, 2,888 k-points): 10 s on 16 vCPUs (AMD EPYC).", "r²SCAN single point with electric field gradients (8 atoms, 1,350 k-points): 29 s on 4 vCPUs (AMD EPYC).", "r²SCAN single point (8 atoms, 676 k-points): 23 s on 4 vCPUs (AMD EPYC).", "Together these used 6.1 vCPU-minutes."]}}